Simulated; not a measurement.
{"formula": "Cs2CuH4F10", "space_group": "P2_1/c", "property": "electric field gradients and quadrupole couplings", "method": {"name": "r²SCAN", "program": "dft", "known_error": "In our tests on 74 crystals, none a known magnet or with a U, 83 quadrupole couplings lay typically 10% from the measured ones, but small ones can be far off, and in four salts with nearly degenerate d orbitals Fe's Mössbauer splittings were mostly 1.6 to 3 times too large."}, "notes": ["The gradients are for atoms at rest. Vzz is the tensor's principal value of largest size. A coupling is the size of eQVzz/h, for the isotope's tabulated quadrupole moment Q (Stone, IAEA, INDC(NDS)-0833, 2021). A site's number counts its element's sites in the structure's order.", "The gradients are those of the magnetic state, whose order, uneven filling of the orbitals or slight distortion can give a site a gradient or an asymmetry that the structure's symmetry forbids. Where it makes a site's atoms differ, the largest is given. An NQR line leaves out the hyperfine field of that order, which would split it.", "Our tests had no ²H.", "The remaining notes are on the crystal's structure and ground state.", "r²SCAN can choose the wrong magnetic order, or give one to a crystal that really has none."], "caution": "Some of these results are doubtful; see the notes after them.", "values": {"sites": {"Cs": {"Vzz_1e21_V_per_m2": 4.48, "asymmetry": 0.4, "isotope": "133Cs", "quadrupole_coupling_size_MHz": 0.372, "highest_NQR_line_MHz": 0.078}, "Cu": {"Vzz_1e21_V_per_m2": 11.1, "asymmetry": 0.88, "Vzz_axis": "towards a neighbouring F", "isotope": "63Cu", "quadrupole_coupling_size_MHz": 58.8, "highest_NQR_line_MHz": 32.9}, "H1": {"Vzz_1e21_V_per_m2": 3.22, "asymmetry": 0.01, "isotope": "2H", "quadrupole_coupling_size_MHz": 0.222, "highest_NQR_line_MHz": 0.167}, "H2": {"Vzz_1e21_V_per_m2": 2.81, "asymmetry": 0.0, "isotope": "2H", "quadrupole_coupling_size_MHz": 0.194, "highest_NQR_line_MHz": 0.146}, "F1": {"Vzz_1e21_V_per_m2": 21.5, "asymmetry": 0.23}, "F2": {"Vzz_1e21_V_per_m2": 16.2, "asymmetry": 0.32}, "F3": {"Vzz_1e21_V_per_m2": 27.4, "asymmetry": 0.02}, "F4": {"Vzz_1e21_V_per_m2": 20.9, "asymmetry": 0.03}, "F5": {"Vzz_1e21_V_per_m2": 19.7, "asymmetry": 0.02}}}, "structure": {"cell": {"a": 7.68, "b": 6.835, "c": 10.399, "beta": 115.71}, "sites": [["Cs", "4e", 0.3577, 0.2231, 0.835], ["Cu", "2a", 0, 0, 0], ["H", "4e", 0.1775, 0.6099, 0.0052], ["H", "4e", 0.2274, 0.6996, 0.7643], ["F", "4e", 0.0114, 0.7492, 0.4428], ["F", "4e", 0.0475, 0.592, 0.6847], ["F", "4e", 0.2501, 0.0229, 0.0579], ["F", "4e", 0.2811, 0.5165, 0.0409], ["F", "4e", 0.3511, 0.7378, 0.3195]], "relaxed_in": "r²SCAN", "starting_structure": "a guess, made by putting other elements into another crystal's structure, and relaxing or resizing it with learned potentials"}, "ground_state": {"method": "r²SCAN", "program": "dft", "energy_above_hull_meV_per_atom": 0, "magnetic_order": "ferromagnetic", "kind_of_order_is_decided_in_this_method": false}, "notes_on_the_results": {"notes": ["By Löwdin's projections, Cu's d orbitals hold 8.71 electrons, and dxy + dx²−y² − (dxz + dyz)/2 − dz² is +0.27, with z along the axis of Vzz. These counts move charge from anions to cations, so they compare only between sites with like neighbours, and to about 0.03 electron. A positive imbalance makes Vzz more positive, but uneven p orbitals, which aren't counted, often outweigh it.", "Where the asymmetry is near 1, Vzz's sign and axis say little.", "The remaining notes are on the crystal's structure and ground state.", "The magnetic order is undecided, since the lowest states are too close to rank with confidence.", "The gap depends on the order: in r²SCAN and on the same k-points, another state, with opposed spins and no net moment, has a gap that is 0.12 eV wider.", "Without a U, the gap in r²SCAN of a compound with moments on an open d shell can be several times too narrow."]}, "run_times": {"this_property": ["r²SCAN single point with electric field gradients (34 atoms, 80 k-points, spin-polarised): 63 s on 16 vCPUs (Intel Xeon).", "r²SCAN single point (34 atoms, 80 k-points, spin-polarised): 78 s on 16 vCPUs (Intel Xeon).", "Together these used 38 vCPU-minutes."]}}